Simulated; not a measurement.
{"series": "Wet etching of Ga(OH)₂(H₂O)–AsH₂, with 2 further water molecules", "what_changes": "the etchant", "about": "These values are gathered from the members' own records, and the series may have further members that aren't given here. A pair of members is compared in the methods that have both. The methods disagree on it if two put it in opposite orders, each by more than any stated margin, and it's otherwise too close to tell if one is within that margin. Signs are counted likewise. A percentage is null where the mean size is within the margin. Agreement between methods doesn't show that they're right.", "quantities": [{"quantity": "the free-energy barrier at 25 °C, in kJ/mol, as the largest rise from the separate reactants, their complex or an intermediate", "methods_and_checks": ["Each cluster is a free molecule, whose name gives the bond that breaks after a dash, or as atoms 1 and 2 of its SMILES, and one step's rate isn't a film's etch rate. The functionals' values are def2-TZVPD single points by PySCF 2.15.1, in SMD water unless another continuum is named, on B3LYP-D4's structures, which a learned potential proposed, and with B3LYP-D4's vibrations. Any CCSD(T) is Psi4 1.11's DLPNO, with MP2's correction to the basis limit and ωB97M-V's solvation. The separate reactants are the cluster alone, and the etchant with its waters, each at 1 mol/L but for water, which is pure. Every method's barrier is along the path whose top is the lowest found by ωB97M-V, though it may start from a minimum beside that path, and every method's highest free energy is on that same path, which needn't be the lowest by the other methods. These calculations missed their check against measurements. ωB97M-V's barriers are 13 kJ/mol (17%) off on average for molecules in water, and order 49 of 53 clearly different pairs rightly, but its differences are about as far off as the measured ones are large. Against films' etch rates it's 27 kJ/mol (30%) off for Si, Ge and their compounds, and 44 (54%) too low for metals' oxides. It orders only 24 of 35 clear pairs of films rightly, and wrongly makes nitride faster than silica in dilute HF, and Ge slower than Si in H₂O₂.", "A metal starts with at most four neighbours here, fewer than it has in many solids, and so may react far more easily than its film. Its levels include its uptake of water, which is taken to be fast, so they aren't like for like with a nonmetal's. It can take up only the case's own few waters, which it shares with any second metal, so it may still have too few.", {"for": ["OH⁻", "H₃O⁺ (hydrolysis)"], "about": "Water's own path also runs in such a bath, so a barrier above water's doesn't mean that this etchant slows the step."}, {"for": ["H₂O₂, as an oxidant"], "about": "In our oxidations by peroxides, ωB97M-V is on average 14 kJ/mol (about 12% of the barrier) above CCSD(T) at 100 highest saddles whose O–O is over 1.7 Å, by up to 49, but on average level with it at 292 shorter ones. So a barrier with a long O–O is probably too high, and its choice between two mechanisms with unlike O–O lengths is unreliable."}, {"for": ["H₂O₂, as an oxidant"], "about": "The products' complex is the lowest oxidised form that was found, which may lie further steps beyond the last saddle."}], "members": [{"member": "water", "note": "Hydrolysis.", "ωB97M-V": 80.6, "PBE0-D3(BJ)": 69.3, "r²SCAN-D4": 66.4, "LC-ωPBE-D3(BJ)": 65.0, "ωB97M-V in C-PCM": 91.6}, {"member": "OH⁻", "note": "Hydrolysis.", "ωB97M-V": 87.8, "PBE0-D3(BJ)": 90.2, "r²SCAN-D4": 87.1, "LC-ωPBE-D3(BJ)": 91.5, "ωB97M-V in C-PCM": 87.0}, {"member": "H₃O⁺ (hydrolysis)", "note": "Hydrolysis.", "ωB97M-V": 72.6, "PBE0-D3(BJ)": 62.4, "r²SCAN-D4": 59.8, "LC-ωPBE-D3(BJ)": 56.4, "ωB97M-V in C-PCM": 87.1}, {"member": "HF", "note": "Binding first.", "ωB97M-V": 79.0, "PBE0-D3(BJ)": 67.8, "r²SCAN-D4": 65.5, "LC-ωPBE-D3(BJ)": 61.8, "ωB97M-V in C-PCM": 89.2}, {"member": "H₃PO₄", "note": "Binding first.", "ωB97M-V": 69.9, "PBE0-D3(BJ)": 57.7, "r²SCAN-D4": 54.9, "LC-ωPBE-D3(BJ)": 50.1, "ωB97M-V in C-PCM": 89.8}, {"member": "H₂O₂, as an oxidant", "note": "Oxidation in several steps. Its record lists a doubt.", "ωB97M-V": 117.4, "PBE0-D3(BJ)": 88.2, "r²SCAN-D4": 60.2, "LC-ωPBE-D3(BJ)": 134.3, "ωB97M-V in C-PCM": 110.1}], "agreement": {"margin": 4.0, "all methods": {"on_each_member's_sign": {"agree": 6, "disagree": 0}, "on_each_pair's_order": {"agree": 2, "disagree": 4, "too_close_to_tell": 9}}, "PBE0-D3(BJ) against ωB97M-V": {"on_each_member's_sign": {"agree": 6, "disagree": 0}, "on_each_pair's_order": {"agree": 12, "disagree": 0, "too_close_to_tell": 3}, "mean_difference": -11.9, "mean_absolute_difference_as_percent_of_the_mean_size": 15.1, "mean_absolute_difference_in_changes_between_members_as_percent_of_their_mean_size": 57.6}, "r²SCAN-D4 against ωB97M-V": {"on_each_member's_sign": {"agree": 6, "disagree": 0}, "on_each_pair's_order": {"agree": 9, "disagree": 3, "too_close_to_tell": 3}, "mean_difference": -18.9, "mean_absolute_difference_as_percent_of_the_mean_size": 22.4, "mean_absolute_difference_in_changes_between_members_as_percent_of_their_mean_size": 101.8}, "LC-ωPBE-D3(BJ) against ωB97M-V": {"on_each_member's_sign": {"agree": 6, "disagree": 0}, "on_each_pair's_order": {"agree": 13, "disagree": 0, "too_close_to_tell": 2}, "mean_difference": -8.03, "mean_absolute_difference_as_percent_of_the_mean_size": 17.6, "mean_absolute_difference_in_changes_between_members_as_percent_of_their_mean_size": 86.7}, "ωB97M-V in C-PCM against ωB97M-V": {"on_each_member's_sign": {"agree": 6, "disagree": 0}, "on_each_pair's_order": {"agree": 6, "disagree": 1, "too_close_to_tell": 8}, "mean_difference": 7.92, "mean_absolute_difference_as_percent_of_the_mean_size": 12.6, "mean_absolute_difference_in_changes_between_members_as_percent_of_their_mean_size": 64.2}}}, {"quantity": "the path's highest free energy above the separate reactants at 25 °C, in kJ/mol", "methods_and_checks": ["Each cluster is a free molecule, whose name gives the bond that breaks after a dash, or as atoms 1 and 2 of its SMILES, and one step's rate isn't a film's etch rate. The functionals' values are def2-TZVPD single points by PySCF 2.15.1, in SMD water unless another continuum is named, on B3LYP-D4's structures, which a learned potential proposed, and with B3LYP-D4's vibrations. Any CCSD(T) is Psi4 1.11's DLPNO, with MP2's correction to the basis limit and ωB97M-V's solvation. The separate reactants are the cluster alone, and the etchant with its waters, each at 1 mol/L but for water, which is pure. Every method's barrier is along the path whose top is the lowest found by ωB97M-V, though it may start from a minimum beside that path, and every method's highest free energy is on that same path, which needn't be the lowest by the other methods. These calculations missed their check against measurements. ωB97M-V's barriers are 13 kJ/mol (17%) off on average for molecules in water, and order 49 of 53 clearly different pairs rightly, but its differences are about as far off as the measured ones are large. Against films' etch rates it's 27 kJ/mol (30%) off for Si, Ge and their compounds, and 44 (54%) too low for metals' oxides. It orders only 24 of 35 clear pairs of films rightly, and wrongly makes nitride faster than silica in dilute HF, and Ge slower than Si in H₂O₂.", "A metal starts with at most four neighbours here, fewer than it has in many solids, and so may react far more easily than its film. Its levels include its uptake of water, which is taken to be fast, so they aren't like for like with a nonmetal's. It can take up only the case's own few waters, which it shares with any second metal, so it may still have too few.", {"for": ["OH⁻", "H₃O⁺ (hydrolysis)"], "about": "Water's own path also runs in such a bath, so a barrier above water's doesn't mean that this etchant slows the step."}, {"for": ["H₂O₂, as an oxidant"], "about": "In our oxidations by peroxides, ωB97M-V is on average 14 kJ/mol (about 12% of the barrier) above CCSD(T) at 100 highest saddles whose O–O is over 1.7 Å, by up to 49, but on average level with it at 292 shorter ones. So a barrier with a long O–O is probably too high, and its choice between two mechanisms with unlike O–O lengths is unreliable."}, {"for": ["H₂O₂, as an oxidant"], "about": "The products' complex is the lowest oxidised form that was found, which may lie further steps beyond the last saddle."}], "members": [{"member": "water", "ωB97M-V": 80.6, "PBE0-D3(BJ)": 60.2, "r²SCAN-D4": 54.5, "LC-ωPBE-D3(BJ)": 65.0, "ωB97M-V in C-PCM": 80.3}, {"member": "OH⁻", "ωB97M-V": 32.0, "PBE0-D3(BJ)": 32.0, "r²SCAN-D4": 26.3, "LC-ωPBE-D3(BJ)": 37.8, "ωB97M-V in C-PCM": 4.7}, {"member": "H₃O⁺ (hydrolysis)", "ωB97M-V": 49.9, "PBE0-D3(BJ)": 33.1, "r²SCAN-D4": 33.4, "LC-ωPBE-D3(BJ)": 36.1, "ωB97M-V in C-PCM": 52.9}, {"member": "HF", "ωB97M-V": 55.2, "PBE0-D3(BJ)": 39.8, "r²SCAN-D4": 32.8, "LC-ωPBE-D3(BJ)": 42.1, "ωB97M-V in C-PCM": 60.0}, {"member": "H₃PO₄", "ωB97M-V": 41.0, "PBE0-D3(BJ)": 19.4, "r²SCAN-D4": 16.9, "LC-ωPBE-D3(BJ)": 22.2, "ωB97M-V in C-PCM": 57.3}, {"member": "H₂O₂, as an oxidant", "ωB97M-V": 117.4, "PBE0-D3(BJ)": 86.5, "r²SCAN-D4": 53.1, "LC-ωPBE-D3(BJ)": 134.3, "ωB97M-V in C-PCM": 110.1}], "agreement": {"margin": 4.0, "all methods": {"on_each_member's_sign": {"agree": 6, "disagree": 0}, "on_each_pair's_order": {"agree": 9, "disagree": 2, "too_close_to_tell": 4}}, "PBE0-D3(BJ) against ωB97M-V": {"on_each_member's_sign": {"agree": 6, "disagree": 0}, "on_each_pair's_order": {"agree": 13, "disagree": 1, "too_close_to_tell": 1}, "mean_difference": -17.5, "mean_absolute_difference_as_percent_of_the_mean_size": 27.9, "mean_absolute_difference_in_changes_between_members_as_percent_of_their_mean_size": 32.1}, "r²SCAN-D4 against ωB97M-V": {"on_each_member's_sign": {"agree": 6, "disagree": 0}, "on_each_pair's_order": {"agree": 12, "disagree": 1, "too_close_to_tell": 2}, "mean_difference": -26.5, "mean_absolute_difference_as_percent_of_the_mean_size": 42.3, "mean_absolute_difference_in_changes_between_members_as_percent_of_their_mean_size": 58.7}, "LC-ωPBE-D3(BJ) against ωB97M-V": {"on_each_member's_sign": {"agree": 6, "disagree": 0}, "on_each_pair's_order": {"agree": 13, "disagree": 1, "too_close_to_tell": 1}, "mean_difference": -6.43, "mean_absolute_difference_as_percent_of_the_mean_size": 22.3, "mean_absolute_difference_in_changes_between_members_as_percent_of_their_mean_size": 44.2}, "ωB97M-V in C-PCM against ωB97M-V": {"on_each_member's_sign": {"agree": 6, "disagree": 0}, "on_each_pair's_order": {"agree": 13, "disagree": 1, "too_close_to_tell": 1}, "mean_difference": -1.8, "mean_absolute_difference_as_percent_of_the_mean_size": 15.7, "mean_absolute_difference_in_changes_between_members_as_percent_of_their_mean_size": 46.7}}}, {"quantity": "the free energy of the whole reaction with the neutral reagent, between separate molecules with no explicit water at 25 °C, in kJ/mol", "methods_and_checks": ["Each cluster is a free molecule, whose name gives the bond that breaks after a dash, or as atoms 1 and 2 of its SMILES, and one step's rate isn't a film's etch rate. The functionals' values are def2-TZVPD single points by PySCF 2.15.1, in SMD water unless another continuum is named, on B3LYP-D4's structures, which a learned potential proposed, and with B3LYP-D4's vibrations. Any CCSD(T) is Psi4 1.11's DLPNO, with MP2's correction to the basis limit and ωB97M-V's solvation. The separate reactants are the cluster alone, and the etchant with its waters, each at 1 mol/L but for water, which is pure.", "Against eight measured equilibria, ωB97M-V's net reactions are 28 kJ/mol (109%) too favourable for the four in which HF replaces a borate's OH, and 6 (47%) off on average for the rest.", {"for": ["HF"], "about": "Against the NBS tables (Wagman et al., J. Phys. Chem. Ref. Data 11, Suppl. 2, 1982), ωB97M-V in SMD hydrates a lone HF 14 kJ/mol (43%) too weakly, and a water 4 kJ/mol (16%) too strongly, which by itself makes the side with HF too high."}], "members": [{"member": "water", "ωB97M-V": -3.9, "PBE0-D3(BJ)": 5.7, "r²SCAN-D4": -3.4, "LC-ωPBE-D3(BJ)": -3.9, "CCSD(T)": -2.5, "ωB97M-V in C-PCM": -4.3}, {"member": "HF", "ωB97M-V": -44.9, "PBE0-D3(BJ)": -34.4, "r²SCAN-D4": -46.0, "LC-ωPBE-D3(BJ)": -45.8, "CCSD(T)": -40.4, "ωB97M-V in C-PCM": -43.2}, {"member": "H₃PO₄", "ωB97M-V": -39.3, "PBE0-D3(BJ)": -33.2, "r²SCAN-D4": -40.7, "LC-ωPBE-D3(BJ)": -42.1, "CCSD(T)": -36.9, "ωB97M-V in C-PCM": -44.6}, {"member": "H₂O₂, as an oxidant", "note": "The form of [OH][Ga]([OH])(<-[OH2])[O][AsH2] that is used has OH(As)(Ga) and OH(Ga) in place of the named form's O(As)(Ga) and OH₂(Ga), since none was found that is clearly lower by ωB97M-V.", "ωB97M-V": -310.3, "PBE0-D3(BJ)": -292.1, "r²SCAN-D4": -298.9, "LC-ωPBE-D3(BJ)": -309.0, "CCSD(T)": -316.4, "ωB97M-V in C-PCM": -293.4}], "agreement": {"margin": 4.0, "all methods": {"on_each_member's_sign": {"agree": 3, "disagree": 1}, "on_each_pair's_order": {"agree": 5, "disagree": 0, "too_close_to_tell": 1}}, "PBE0-D3(BJ) against ωB97M-V": {"on_each_member's_sign": {"agree": 3, "disagree": 0, "too_close_to_tell": 1}, "on_each_pair's_order": {"agree": 5, "disagree": 0, "too_close_to_tell": 1}, "mean_difference": 11.1, "mean_absolute_difference_as_percent_of_the_mean_size": 11.1, "mean_absolute_difference_in_changes_between_members_as_percent_of_their_mean_size": 4.0}, "r²SCAN-D4 against ωB97M-V": {"on_each_member's_sign": {"agree": 3, "disagree": 0, "too_close_to_tell": 1}, "on_each_pair's_order": {"agree": 6, "disagree": 0}, "mean_difference": 2.35, "mean_absolute_difference_as_percent_of_the_mean_size": 3.6, "mean_absolute_difference_in_changes_between_members_as_percent_of_their_mean_size": 4.3}, "LC-ωPBE-D3(BJ) against ωB97M-V": {"on_each_member's_sign": {"agree": 3, "disagree": 0, "too_close_to_tell": 1}, "on_each_pair's_order": {"agree": 5, "disagree": 0, "too_close_to_tell": 1}, "mean_difference": -0.6, "mean_absolute_difference_as_percent_of_the_mean_size": 1.3, "mean_absolute_difference_in_changes_between_members_as_percent_of_their_mean_size": 1.4}, "CCSD(T) against ωB97M-V": {"on_each_member's_sign": {"agree": 3, "disagree": 0, "too_close_to_tell": 1}, "on_each_pair's_order": {"agree": 5, "disagree": 0, "too_close_to_tell": 1}, "mean_difference": 0.55, "mean_absolute_difference_as_percent_of_the_mean_size": 3.6, "mean_absolute_difference_in_changes_between_members_as_percent_of_their_mean_size": 3.5}, "ωB97M-V in C-PCM against ωB97M-V": {"on_each_member's_sign": {"agree": 3, "disagree": 0, "too_close_to_tell": 1}, "on_each_pair's_order": {"agree": 5, "disagree": 0, "too_close_to_tell": 1}, "mean_difference": 3.23, "mean_absolute_difference_as_percent_of_the_mean_size": 6.1, "mean_absolute_difference_in_changes_between_members_as_percent_of_their_mean_size": 7.4}}}]}